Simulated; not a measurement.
{"formula": "CuFeAtO6", "space_group": "P4_2nm", "property": "relaxed structure and formation energy", "method": {"name": "r²SCAN+U (U = 3 eV on Cu and 2.5 eV on Fe)", "program": "our DFT code", "known_error": "On oxides, oxysalts and halides of mono- and divalent Cu in our tests, each left out of the fit of its elements' energies, it missed measured formation enthalpies by 0.02 eV per atom on average."}, "notes": ["DFT took every step of the relaxation. No distortion of lower symmetry was looked for, except any that an order of spins or orbitals brings, so the crystal may be unstable against one.", "The values with spin–orbit coupling rest on a further run, with no atom moved and the spins started along c. All the others leave it out. In our tests on six compounds, our DFT code and VASP differed by 0.01 eV per atom on average in the coupling's effect on the formation energy.", "The hull is built from a list of measured and predicted phases of these elements, in the same method. Most of those were relaxed by a learned potential and then loosely by DFT, which in a few left the potential's cell as it was.", "The energies of the metals with a U, and of O₂, F₂ and Cl₂, each have a shift that is fitted to measured formation enthalpies.", "The states at the Fermi level are averaged over about 0.1 eV.", "A label such as O1 counts that element's sites, in the structure's order.", "Our list of phases has no other structure of this formula, so none was compared.", "Nearly all the compounds of At from which the hull is built are copies of like elements' compounds, so a missing competing phase is likelier than usual.", "Spin–orbit coupling, left out unless a result names it, is strong in At. In our r²SCAN tests it raised four astatides' formation energies by 0.2 eV per At atom, lowered KAtF₄'s by as much, and narrowed the astatides' gaps by up to 0.9 eV.", "Astatine has no stable isotope, so this crystal is radioactive.", "r²SCAN+U can choose the wrong magnetic order, or give one to a crystal that really has none."], "caution": "Some of these results are doubtful; see the notes after them.", "values": {"formation_energy_eV_per_atom": -0.716, "energy_above_hull_meV_per_atom": 114, "band_gap_eV": 0.0, "states_at_fermi_level_per_eV_per_atom": 0.18, "unenhanced_sommerfeld_coefficient_mJ_per_K2_per_mol_of_atoms": 0.42, "density_g_per_cm3": 6.88, "volume_Å3_per_atom": 11.41, "magnetic_order": "antiferromagnetic", "kind_of_order_is_decided_in_this_method": true, "net_moment_μB_per_formula_unit": 0.0, "formation_energy_with_spin_orbit_eV_per_atom": -0.638, "band_gap_with_spin_orbit_eV": 0.0, "states_at_fermi_level_with_spin_orbit_per_eV_per_atom": 0.18, "dimensions_of_bonding": 3, "is_polar": true, "nearest_neighbours_Å": {"Fe–O": 1.98, "Cu–O": 1.99, "At–O": 2.06}, "neighbours": {"Cu": "6 O (2 at 1.99 and 4 at 2.00 Å) [CuO₆ octahedron, angles 77 to 100°]", "Fe": "6 O (2 at 1.98, 2 at 2.00 and 2 at 2.02 Å) [FeO₆ octahedron, angles 78 to 100°]", "At": "6 O (2 at 2.06, 2 at 2.07 and 2 at 2.09 Å)", "O1": "1 Cu at 2.00 Å, 1 Fe at 2.02 Å and 1 At at 2.06 Å", "O2": "1 Cu at 1.99 Å, 1 Fe at 2.00 Å and 1 At at 2.09 Å", "O3": "1 Fe at 1.98 Å, 1 Cu at 2.00 Å and 1 At at 2.07 Å"}, "shortest_distances_of_other_pairs_Å": {"Cu–Fe": 3.11}, "lowest_mixture_of_other_formulas": [{"formula": "CuAt2O6", "space_group": "P2_1", "share_of_atoms": 0.5, "formation_energy_eV_per_atom": -0.532, "structure_is_by_analogy": true}, {"formula": "Fe2O3", "space_group": "R-3c", "share_of_atoms": 0.278, "formation_energy_eV_per_atom": -1.703, "structure_is_from": "the Materials Project"}, {"formula": "CuO", "space_group": "C2/c", "share_of_atoms": 0.111, "formation_energy_eV_per_atom": -0.813, "structure_is_from": "the Materials Project"}, {"formula": "O2", "share_of_atoms": 0.111}], "energy_above_that_mixture_meV_per_atom": 114}, "structure": {"cell": {"a": 4.689, "c": 9.342}, "sites": [["Cu", "2a", 0, 0, 0], ["Fe", "2a", 0, 0, 0.3328], ["At", "2a", 0, 0, 0.6671], ["O", "4c", 0.1989, 0.1989, 0.4972], ["O", "4c", 0.1987, 0.1987, 0.8402], ["O", "4c", 0.1877, 0.1877, 0.168]], "relaxed_in": "r²SCAN+U (U = 3 eV on Cu and 2.5 eV on Fe)", "before_relaxation": {"source": "a guess, made by putting other elements into another crystal's structure, with its cell estimated from like compounds, by learned potentials and a fit to DFT's volumes", "space_group": "P4_2nm", "cell": {"a": 4.66, "c": 9.436}, "sites": [["Cu", "2a", 0, 0, 0], ["Fe", "2a", 0, 0, 0.3292], ["At", "2a", 0, 0, 0.6661], ["O", "4c", 0.1863, 0.1863, 0.5079], ["O", "4c", 0.1912, 0.1912, 0.8249], ["O", "4c", 0.2077, 0.2077, 0.1686]]}}, "notes_on_the_results": {"notes": ["Through its 6 O, Cu shares edges with 1 Fe and 1 At, and corners with 4 Fe and 4 At. Through its 6 O, Fe shares edges with 1 Cu and 1 At, and corners with 4 Cu and 4 At. Through its 6 O, At shares edges with 1 Cu and 1 Fe, and corners with 4 Cu and 4 Fe.", "The formation energy is relative to Cu's fitted energy, Fe's fitted energy, solid At₂ (a calculated form, as the solid has never been made) and O₂'s fitted energy.", "The relaxed crystal is itself among the listed phases, one built by analogy with a form of CuFeIO₆.", "Against the structure on which the magnetic orders were first compared, the lowest one's relaxation strains the crystal by up to 1.4% and shifts atoms by up to 0.09 Å.", "Occupations of the d shells' natural orbitals, out of 1 for each spin, with U = 3 eV on Cu and 2.5 eV on Fe: Cu, majority 0.99 × 4, 0.98 and minority 0.99 × 3, 0.62, 0.51; Fe, majority 0.99 × 3, 0.97, 0.96 and minority 0.27, 0.26, 0.12, 0.11, 0.07.", "The electrons with a U may settle in several states, and this is the lowest that a search found in this cell.", "It has no gap, as the valence and conduction bands overlap, by at least 0.43 eV.", "With spin–orbit coupling it has no gap, as the valence and conduction bands overlap by at least 0.46 eV. Without it there is none, as they overlap by at least 0.43 eV. The two overlaps come from different k-points, so a change in them needn't all be the coupling's.", "The crystal comes out as a metal with its U, which suits insulators: a U favours moments, and an order of charges or orbitals that would open a gap can be missed."]}, "run_times": {"relaxation_and_ground_state": ["Our DFT code, r²SCAN+U single point, 22 runs (18 atoms): from 53 s (100 k-points, light settings) to 3.1 min (75 k-points, spin-polarised) on 4 vCPUs (Intel Xeon), summing to 34 min.", "Our DFT code, r²SCAN+U single point, 12 runs (spin-polarised): from 45 s (36 atoms, 75 k-points, light settings) to 11 min (36 atoms, 216 k-points) on 16 vCPUs (Intel Xeon), summing to 24 min.", "Our DFT code, r²SCAN+U search for the lowest filling of the orbitals, 3 runs (18 atoms, spin-polarised, light settings): from 43 s (18 k-points) to 8.0 min (16 k-points) on 4 vCPUs (Intel Xeon), summing to 14 min.", "Our DFT code, r²SCAN+U relaxation, 9 runs (spin-polarised): from 2.7 min (18 atoms, 100 k-points, 10 steps) to 52 min (36 atoms, 120 k-points, 23 steps) on 16 vCPUs (Intel Xeon), summing to 2.2 h.", "Our DFT code, r²SCAN+U relaxation, with its SCF unconverged (18 atoms, 192 k-points, spin-polarised): 2.8 min on 16 vCPUs (Intel Xeon).", "Our DFT code, r²SCAN+U single point with band energies, 2 runs (18 atoms, 432 k-points, spin-polarised): 1.8 min (bands at 19 k-points) and 2.8 min (bands at 187 k-points) on 16 vCPUs (Intel Xeon).", "Our DFT code, r²SCAN+U single point with density of states (18 atoms, 108 k-points, 864-point k-mesh for the density of states, spin-polarised): 2.3 min on 16 vCPUs (Intel Xeon).", "Our DFT code, r²SCAN+U+SOC single point with density of states (18 atoms, 108 k-points, 864-point k-mesh for the density of states): 12 min on 16 vCPUs (Intel Xeon).", "Our DFT code, r²SCAN+U+SOC single point with band energies (18 atoms, 108 k-points, bands at 17 k-points): 2.8 min on 16 vCPUs (Intel Xeon).", "Together these used 52 vCPU-hours."]}}